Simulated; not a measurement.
{"material": "amorphous Al₀.₆Hf₀.₄O₁.₄₆N₀.₁₆ on 4H-SiC", "family": "amorphous insulators on GaN and silicon carbide", "design": {"channel": "4H-SiC", "host": "Al", "guest": "Hf", "share": 0.4, "nitrogen": 0.1}, "what": "one periodic stack of amorphous Al₀.₆Hf₀.₄O₁.₄₆N₀.₁₆ and 4H-SiC(0001), with two interfaces", "formula": "Al24Hf16C120H24N8O68Si120", "method": "Quenched from the melt with the learned potential PET-MAD, and partly relaxed in r²SCAN with the channel's inner planes held. The barriers use this stack's line-up, HSE06 edges for the channel, and dielectric-dependent PBE0 edges for the vibrating glass. The channel is two mirrored halves, whose backs are capped with hydrogen and face each other across a gap.", "check_against_measurements": {"summary": "Barriers for holes were compared with 18 photoemission values from three groups, mostly of simple oxides on GaN. A change of insulator within one group's values was 0.63 eV off, against 1.03 eV for predicting no change, but among the metal oxides alone it was hardly better than predicting no change. Barriers for electrons failed the same check (1.6 eV off, no better than no change), and oxynitrides, the interface's own dipole and the other properties are unchecked.", "properties": {"barrier for holes": {"bar": "missed, with an error in a change of 0.63 eV, where 0.5 was allowed and predicting no change gives 1.03", "least_change_taken_as_resolved": "0.65 eV"}}, "failed": {"barrier for electrons": "an error in a change of 1.63 eV, against a bar of 0.50 and 1.60 for predicting no change"}}, "known_limit": "Against 12 measured cases on GaN and SiC, ten of this method's conduction edges were within about 0.8 eV, as often high as low. MgO's was about 3 eV too low, and that of an oxide of Al and Ti 1.5 eV too high. So a change in the barrier for electrons between insulators was no better than predicting none.", "caveats": ["By our own rule, a cell is partly crystallised if its cations' strongest Bragg peak is over half a perfect crystal's. Glassy ones have 0.15 to 0.4 of it, and some lie between.", "The hybrid's gaps of these glasses can miss those of real films by about 2 eV either way. Silica's is 9.9 eV against a measured 8.9 (Afanas'ev and Stesmans, 2000), and MgO's barriers on GaN are 2.3 eV for holes and 0.1 for electrons, against a measured 1.2 and 2.8 (Supardan and colleagues, 2019)."], "against_photoemission": "This very pair wasn't compared. In the check's Al₂Hf₂O₇ on 4H-SiC, the insulator's conduction edge over the channel's valence edge is 0.24 eV below one group's measured value, and the barrier for holes is 1.01 eV above one group's measured value. Nitrogen moves the valence edge, and this design may miss by another amount.", "quench_ps": 13.8, "partly_crystallised": false, "strongest_bragg_peak_of_the_cations": 0.266, "barriers_ev": {"electrons": 1.112, "holes": 1.867}, "r2scan_gap_at_one_k_point_ev": 3.13, "largest_force_left_ev_angstrom": 0.068, "structure_from_learned_potential": {"lattice_angstrom": [[9.228, 5.328, 0.0], [-9.228, 5.328, 0.0], [0.0, 0.0, 44.974]], "sites_fractional": [["Si", 0.9946, 0.499, 0.6093], ["Si", 0.1617, 0.8341, 0.609], ["Si", 0.9981, 0.0043, 0.6098], ["Si", 0.1618, 0.3398, 0.6108], ["Si", 0.3333, 0.6724, 0.609], ["Si", 0.3285, 0.1719, 0.609], ["Si", 0.498, 0.502, 0.6091], ["Si", 0.6694, 0.8405, 0.6108], ["Si", 0.4943, 0.0048, 0.609], ["Si", 0.6621, 0.3352, 0.6103], ["Si", 0.836, 0.6722, 0.6091], ["Si", 0.8299, 0.1663, 0.6075], ["C", 0.1635, 0.6668, 0.596], ["C", 0.3277, 0.0018, 0.5952], ["C", 0.1635, 0.1732, 0.5962], ["C", 0.3311, 0.5039, 0.596], ["C", 0.4998, 0.8388, 0.5964], ["C", 0.4988, 0.3365, 0.5952], ["C", 0.6661, 0.6704, 0.5966], ["C", 0.8319, 0.0018, 0.5944], ["C", 0.6624, 0.1691, 0.5958], ["C", 0.8296, 0.5003, 0.5959], ["C", 0.0001, 0.8384, 0.5949], ["C", 0.9965, 0.3359, 0.595], ["Si", 0.1659, 0.6663, 0.5534], ["Si", 0.3319, 0.0, 0.5533], ["Si", 0.1658, 0.168, 0.5538], ["Si", 0.3327, 0.5003, 0.5536], ["Si", 0.5003, 0.8344, 0.5537], ["Si", 0.5002, 0.334, 0.5533], ["Si", 0.6668, 0.6676, 0.5539], ["Si", 0.8331, 0.9998, 0.5531], ["Si", 0.6656, 0.1671, 0.5534], ["Si", 0.8323, 0.4995, 0.5535], ["Si", 0.0002, 0.8346, 0.5533], ["Si", 0.9998, 0.3338, 0.5532], ["C", 0.1667, 0.5, 0.5395], ["C", 0.3333, 0.8333, 0.5395], ["C", 0.1667, 1.0, 0.5395], ["C", 0.3333, 0.3333, 0.5395], ["C", 0.5, 0.6667, 0.5395], ["C", 0.5, 0.1667, 0.5395], ["C", 0.6667, 0.5, 0.5395], ["C", 0.8333, 0.8333, 0.5395], ["C", 0.6667, 1.0, 0.5395], ["C", 0.8333, 0.3333, 0.5395], ["C", 0.0, 0.6667, 0.5395], ["C", 0.0, 0.1667, 0.5395], ["Si", 0.1667, 0.5, 0.4974], ["Si", 0.3333, 0.8333, 0.4974], ["Si", 0.1667, 1.0, 0.4974], ["Si", 0.3333, 0.3333, 0.4974], ["Si", 0.5, 0.6667, 0.4974], ["Si", 0.5, 0.1667, 0.4974], ["Si", 0.6667, 0.5, 0.4974], ["Si", 0.8333, 0.8333, 0.4974], ["Si", 0.6667, 1.0, 0.4974], ["Si", 0.8333, 0.3333, 0.4974], ["Si", 0.0, 0.6667, 0.4974], ["Si", 0.0, 0.1667, 0.4974], ["C", 0.1667, 0.6667, 0.4833], ["C", 0.3333, 0.0, 0.4833], ["C", 0.1667, 0.1667, 0.4833], ["C", 0.3333, 0.5, 0.4833], ["C", 0.5, 0.8333, 0.4833], ["C", 0.5, 0.3333, 0.4833], ["C", 0.6667, 0.6667, 0.4833], ["C", 0.8333, 0.0, 0.4833], ["C", 0.6667, 0.1667, 0.4833], ["C", 0.8333, 0.5, 0.4833], ["C", 0.0, 0.8333, 0.4833], ["C", 0.0, 0.3333, 0.4833], ["Si", 0.1667, 0.6667, 0.4414], ["Si", 0.3333, 0.0, 0.4414], ["Si", 0.1667, 0.1667, 0.4414], ["Si", 0.3333, 0.5, 0.4414], ["Si", 0.5, 0.8333, 0.4414], ["Si", 0.5, 0.3333, 0.4414], ["Si", 0.6667, 0.6667, 0.4414], ["Si", 0.8333, 0.0, 0.4414], ["Si", 0.6667, 0.1667, 0.4414], ["Si", 0.8333, 0.5, 0.4414], ["Si", 0.0, 0.8333, 0.4414], ["Si", 0.0, 0.3333, 0.4414], ["C", 1.0, 0.5, 0.4275], ["C", 0.1667, 0.8333, 0.4275], ["C", 0.0, 0.0, 0.4275], ["C", 0.1667, 0.3333, 0.4275], ["C", 0.3333, 0.6667, 0.4275], ["C", 0.3333, 0.1667, 0.4275], ["C", 0.5, 0.5, 0.4275], ["C", 0.6667, 0.8333, 0.4275], ["C", 0.5, 1.0, 0.4275], ["C", 0.6667, 0.3333, 0.4275], ["C", 0.8333, 0.6667, 0.4275], ["C", 0.8333, 0.1667, 0.4275], ["Si", 1.0, 0.5, 0.3854], ["Si", 0.1667, 0.8333, 0.3854], ["Si", 0.0, 0.0, 0.3854], ["Si", 0.1667, 0.3333, 0.3854], ["Si", 0.3333, 0.6667, 0.3854], ["Si", 0.3333, 0.1667, 0.3854], ["Si", 0.5, 0.5, 0.3854], ["Si", 0.6667, 0.8333, 0.3854], ["Si", 0.5, 1.0, 0.3854], ["Si", 0.6667, 0.3333, 0.3854], ["Si", 0.8333, 0.6667, 0.3854], ["Si", 0.8333, 0.1667, 0.3854], ["C", 0.1667, 0.6667, 0.3714], ["C", 0.3333, 0.0, 0.3714], ["C", 0.1667, 0.1667, 0.3714], ["C", 0.3333, 0.5, 0.3714], ["C", 0.5, 0.8333, 0.3714], ["C", 0.5, 0.3333, 0.3714], ["C", 0.6667, 0.6667, 0.3714], ["C", 0.8333, 0.0, 0.3714], ["C", 0.6667, 0.1667, 0.3714], ["C", 0.8333, 0.5, 0.3714], ["C", 0.0, 0.8333, 0.3714], ["C", 0.0, 0.3333, 0.3714], ["H", 0.1667, 0.6667, 0.3476], ["H", 0.3333, 0.0, 0.3476], ["H", 0.1667, 0.1667, 0.3476], ["H", 0.3333, 0.5, 0.3476], ["H", 0.5, 0.8333, 0.3476], ["H", 0.5, 0.3333, 0.3476], ["H", 0.6667, 0.6667, 0.3476], ["H", 0.8333, 0.0, 0.3476], ["H", 0.6667, 0.1667, 0.3476], ["H", 0.8333, 0.5, 0.3476], ["H", 0.0, 0.8333, 0.3476], ["H", 0.0, 0.3333, 0.3476], ["Si", 0.0046, 0.507, 0.9995], ["Si", 0.1745, 0.8389, 0.9984], ["Si", 0.0044, 0.0049, 0.9991], ["Si", 0.1705, 0.3339, 0.0019], ["Si", 0.3318, 0.6635, 0.0002], ["Si", 0.3345, 0.1713, 0.001], ["Si", 0.5039, 0.5035, 0.9996], ["Si", 0.6712, 0.8319, 0.9983], ["Si", 0.5018, 0.0043, 0.9993], ["Si", 0.6746, 0.3343, 0.0006], ["Si", 0.834, 0.6678, 0.0003], ["Si", 0.8341, 0.1673, 0.0003], ["C", 0.1698, 0.6711, 0.0137], ["C", 0.3362, 0.0033, 0.0138], ["C", 0.168, 0.1671, 0.0152], ["C", 0.3377, 0.5022, 0.0148], ["C", 0.5015, 0.8345, 0.0116], ["C", 0.5058, 0.3368, 0.013], ["C", 0.6689, 0.6675, 0.0142], ["C", 0.8355, 0.0013, 0.0136], ["C", 0.6679, 0.1664, 0.0144], ["C", 0.837, 0.5029, 0.0143], ["C", 0.0043, 0.8354, 0.012], ["C", 0.0012, 0.3367, 0.013], ["Si", 0.167, 0.6676, 0.0559], ["Si", 0.3336, 0.0001, 0.0559], ["Si", 0.1664, 0.1663, 0.0565], ["Si", 0.3346, 0.5007, 0.0563], ["Si", 0.5005, 0.8337, 0.0551], ["Si", 0.5012, 0.3343, 0.0557], ["Si", 0.6669, 0.6669, 0.056], ["Si", 0.8336, 0.0001, 0.0556], ["Si", 0.6665, 0.1662, 0.0563], ["Si", 0.8339, 0.5005, 0.0562], ["Si", 0.001, 0.8338, 0.0553], ["Si", 0.9998, 0.3339, 0.0557], ["C", 0.1667, 0.5, 0.0699], ["C", 0.3333, 0.8333, 0.0699], ["C", 0.1667, 1.0, 0.0699], ["C", 0.3333, 0.3333, 0.0699], ["C", 0.5, 0.6667, 0.0699], ["C", 0.5, 0.1667, 0.0699], ["C", 0.6667, 0.5, 0.0699], ["C", 0.8333, 0.8333, 0.0699], ["C", 0.6667, 1.0, 0.0699], ["C", 0.8333, 0.3333, 0.0699], ["C", 0.0, 0.6667, 0.0699], ["C", 0.0, 0.1667, 0.0699], ["Si", 0.1667, 0.5, 0.112], ["Si", 0.3333, 0.8333, 0.112], ["Si", 0.1667, 1.0, 0.112], ["Si", 0.3333, 0.3333, 0.112], ["Si", 0.5, 0.6667, 0.112], ["Si", 0.5, 0.1667, 0.112], ["Si", 0.6667, 0.5, 0.112], ["Si", 0.8333, 0.8333, 0.112], ["Si", 0.6667, 1.0, 0.112], ["Si", 0.8333, 0.3333, 0.112], ["Si", 0.0, 0.6667, 0.112], ["Si", 0.0, 0.1667, 0.112], ["C", 0.1667, 0.6667, 0.126], ["C", 0.3333, 0.0, 0.126], ["C", 0.1667, 0.1667, 0.126], ["C", 0.3333, 0.5, 0.126], ["C", 0.5, 0.8333, 0.126], ["C", 0.5, 0.3333, 0.126], ["C", 0.6667, 0.6667, 0.126], ["C", 0.8333, 0.0, 0.126], ["C", 0.6667, 0.1667, 0.126], ["C", 0.8333, 0.5, 0.126], ["C", 0.0, 0.8333, 0.126], ["C", 0.0, 0.3333, 0.126], ["Si", 0.1667, 0.6667, 0.168], ["Si", 0.3333, 0.0, 0.168], ["Si", 0.1667, 0.1667, 0.168], ["Si", 0.3333, 0.5, 0.168], ["Si", 0.5, 0.8333, 0.168], ["Si", 0.5, 0.3333, 0.168], ["Si", 0.6667, 0.6667, 0.168], ["Si", 0.8333, 0.0, 0.168], ["Si", 0.6667, 0.1667, 0.168], ["Si", 0.8333, 0.5, 0.168], ["Si", 0.0, 0.8333, 0.168], ["Si", 0.0, 0.3333, 0.168], ["C", 1.0, 0.5, 0.1818], ["C", 0.1667, 0.8333, 0.1818], ["C", 0.0, 0.0, 0.1818], ["C", 0.1667, 0.3333, 0.1818], ["C", 0.3333, 0.6667, 0.1818], ["C", 0.3333, 0.1667, 0.1818], ["C", 0.5, 0.5, 0.1818], ["C", 0.6667, 0.8333, 0.1818], ["C", 0.5, 1.0, 0.1818], ["C", 0.6667, 0.3333, 0.1818], ["C", 0.8333, 0.6667, 0.1818], ["C", 0.8333, 0.1667, 0.1818], ["Si", 1.0, 0.5, 0.2239], ["Si", 0.1667, 0.8333, 0.2239], ["Si", 0.0, 0.0, 0.2239], ["Si", 0.1667, 0.3333, 0.2239], ["Si", 0.3333, 0.6667, 0.2239], ["Si", 0.3333, 0.1667, 0.2239], ["Si", 0.5, 0.5, 0.2239], ["Si", 0.6667, 0.8333, 0.2239], ["Si", 0.5, 1.0, 0.2239], ["Si", 0.6667, 0.3333, 0.2239], ["Si", 0.8333, 0.6667, 0.2239], ["Si", 0.8333, 0.1667, 0.2239], ["C", 0.1667, 0.6667, 0.238], ["C", 0.3333, 0.0, 0.238], ["C", 0.1667, 0.1667, 0.238], ["C", 0.3333, 0.5, 0.238], ["C", 0.5, 0.8333, 0.238], ["C", 0.5, 0.3333, 0.238], ["C", 0.6667, 0.6667, 0.238], ["C", 0.8333, 0.0, 0.238], ["C", 0.6667, 0.1667, 0.238], ["C", 0.8333, 0.5, 0.238], ["C", 0.0, 0.8333, 0.238], ["C", 0.0, 0.3333, 0.238], ["H", 0.1667, 0.6667, 0.2618], ["H", 0.3333, 0.0, 0.2618], ["H", 0.1667, 0.1667, 0.2618], ["H", 0.3333, 0.5, 0.2618], ["H", 0.5, 0.8333, 0.2618], ["H", 0.5, 0.3333, 0.2618], ["H", 0.6667, 0.6667, 0.2618], ["H", 0.8333, 0.0, 0.2618], ["H", 0.6667, 0.1667, 0.2618], ["H", 0.8333, 0.5, 0.2618], ["H", 0.0, 0.8333, 0.2618], ["H", 0.0, 0.3333, 0.2618], ["O", 0.8376, 0.1677, 0.6437], ["O", 0.5679, 0.6502, 0.7013], ["O", 0.1545, 0.768, 0.7979], ["Al", 0.0382, 0.7915, 0.8253], ["N", 0.6301, 0.7356, 0.7931], ["O", 0.2029, 0.8528, 0.9612], ["O", 0.4294, 0.5766, 0.7547], ["O", 0.9185, 0.3762, 0.8689], ["Al", 0.8813, 0.2423, 0.8389], ["O", 0.3159, 0.0364, 0.7527], ["Hf", 0.6845, 0.6655, 0.9295], ["O", 0.8211, 0.646, 0.9632], ["Al", 0.4341, 0.2921, 0.7936], ["O", 0.2748, 0.3003, 0.8056], ["Al", 0.4644, 0.17, 0.6658], ["O", 0.003, 0.5303, 0.9628], ["Al", 0.6895, 0.9366, 0.8805], ["O", 0.0212, 0.6944, 0.857], ["O", 0.4902, 0.511, 0.9046], ["Hf", 0.6074, 0.8632, 0.7235], ["O", 0.6844, 0.8587, 0.6468], ["N", 0.5988, 0.4632, 0.8005], ["O", 0.0539, 0.5776, 0.9057], ["O", 0.3417, 0.0322, 0.6934], ["O", 0.1547, 0.8104, 0.6462], ["O", 0.3062, 0.6391, 0.9636], ["Al", 0.4556, 0.7084, 0.783], ["O", 0.3089, 0.6056, 0.8056], ["O", 0.7226, 0.4857, 0.8534], ["O", 0.2369, 0.5214, 0.8621], ["O", 0.4403, 0.4947, 0.8468], ["O", 0.4115, 0.9479, 0.8346], ["Hf", 0.3259, 0.8583, 0.6755], ["Al", 0.2614, 0.4476, 0.8279], ["Al", 0.5729, 0.5416, 0.766], ["O", 0.6092, 0.006, 0.6965], ["O", 0.8189, 0.5781, 0.6941], ["O", 0.4763, 0.1559, 0.8003], ["Al", 0.6683, 0.1528, 0.941], ["O", 0.3604, 0.6614, 0.9104], ["Hf", 0.3997, 0.5704, 0.674], ["O", 0.4285, 0.3368, 0.7534], ["O", 0.474, 0.0153, 0.6459], ["O", 0.7027, 0.0474, 0.9141], ["Al", 0.8457, 0.9825, 0.6677], ["Al", 0.7399, 0.4272, 0.8151], ["O", 0.7752, 0.0633, 0.741], ["Al", 0.7527, 0.6913, 0.7086], ["Hf", 0.2498, 0.3732, 0.7434], ["Hf", 0.0909, 0.5505, 0.7929], ["O", 0.9892, 0.0038, 0.6456], ["N", 0.9697, 0.9561, 0.7707], ["Al", 0.9847, 0.6515, 0.6666], ["Al", 0.3618, 0.1636, 0.7241], ["O", 0.8326, 0.3277, 0.6939], ["N", 0.1603, 0.9943, 0.8299], ["Al", 0.8385, 0.5015, 0.9459], ["Hf", 0.8364, 0.9896, 0.938], ["Al", 0.9741, 0.3155, 0.6649], ["Hf", 0.5602, 0.358, 0.889], ["O", 0.5059, 0.0284, 0.9621], ["Hf", 0.2196, 0.7155, 0.9293], ["Hf", 0.0737, 0.1039, 0.8053], ["Al", 0.8943, 0.5433, 0.8773], ["Al", 0.4191, 0.6056, 0.8764], ["N", 0.8172, 0.8863, 0.7055], ["O", 0.6443, 0.3209, 0.648], ["O", 0.1474, 0.5348, 0.7513], ["O", 0.5752, 0.7627, 0.862], ["O", 0.285, 0.896, 0.9032], ["O", 0.2036, 0.1873, 0.7202], ["O", 0.1467, 0.3646, 0.9114], ["O", 0.505, 0.1999, 0.8578], ["O", 0.3359, 0.1808, 0.6446], ["Al", 0.8156, 0.7875, 0.7799], ["O", 0.0054, 0.0139, 0.963], ["O", 0.3832, 0.7465, 0.7055], ["O", 0.0634, 0.3841, 0.8186], ["O", 0.1841, 0.3364, 0.9666], ["O", 0.9482, 0.1199, 0.833], ["O", 0.8619, 0.6761, 0.6444], ["O", 0.7035, 0.0724, 0.8549], ["O", 0.7407, 0.6573, 0.748], ["O", 0.5037, 0.5115, 0.9627], ["O", 0.3247, 0.167, 0.8974], ["O", 0.5624, 0.2066, 0.9182], ["Hf", 0.3025, 0.0151, 0.8622], ["O", 0.9832, 0.4908, 0.6475], ["Al", 0.7129, 0.3927, 0.6853], ["Hf", 0.3151, 0.4736, 0.9369], ["N", 0.761, 0.5119, 0.9103], ["O", 0.2293, 0.4636, 0.7032], ["O", 0.5347, 0.2819, 0.6998], ["O", 0.3452, 0.6898, 0.6468], ["O", 0.4618, 0.8603, 0.7659], ["Al", 0.5833, 0.1176, 0.8348], ["Al", 0.2027, 0.6094, 0.7168], ["Al", 0.7773, 0.1555, 0.708], ["O", 0.8156, 0.1571, 0.9635], ["O", 0.7437, 0.2637, 0.8191], ["O", 0.9002, 0.5253, 0.7961], ["O", 0.1235, 0.6846, 0.6942], ["N", 0.6852, 0.82, 0.9608], ["N", 0.7821, 0.8466, 0.904], ["Al", 0.089, 0.4479, 0.8864], ["O", 0.8588, 0.7461, 0.8159], ["O", 0.1493, 0.3628, 0.647], ["Hf", 0.3556, 0.071, 0.9325], ["O", 0.9368, 0.1639, 0.6916], ["Hf", 0.3481, 0.9475, 0.7869], ["Hf", 0.9767, 0.0618, 0.734], ["Hf", 0.6431, 0.6412, 0.8314], ["O", 0.4858, 0.4987, 0.6456], ["O", 0.3312, 0.1758, 0.965], ["O", 0.7081, 0.334, 0.9641], ["O", 0.0697, 0.2408, 0.7631]]}, "structure_after_r2scan": {"lattice_angstrom": [[9.228, 5.328, 0.0], [-9.228, 5.328, 0.0], [0.0, 0.0, 44.974]], "sites_fractional": [["Si", 0.9946, 0.4954, 0.6095], ["Si", 0.162, 0.8308, 0.6092], ["Si", 0.9983, 0.0009, 0.6098], ["Si", 0.1623, 0.3364, 0.6106], ["Si", 0.334, 0.6692, 0.6089], ["Si", 0.3291, 0.1687, 0.6093], ["Si", 0.4985, 0.4992, 0.6091], ["Si", 0.6706, 0.8382, 0.6109], ["Si", 0.4947, 0.0014, 0.609], ["Si", 0.6621, 0.3315, 0.6103], ["Si", 0.8364, 0.6692, 0.6096], ["Si", 0.8304, 0.1645, 0.6075], ["C", 0.1639, 0.664, 0.5961], ["C", 0.328, 0.999, 0.5954], ["C", 0.1641, 0.1701, 0.5962], ["C", 0.3316, 0.5012, 0.596], ["C", 0.5005, 0.8361, 0.5965], ["C", 0.499, 0.3337, 0.5954], ["C", 0.6668, 0.668, 0.5967], ["C", 0.8325, 1.0, 0.5944], ["C", 0.6625, 0.1662, 0.5957], ["C", 0.8297, 0.4976, 0.5961], ["C", 0.0003, 0.8353, 0.595], ["C", 0.9974, 0.3335, 0.5949], ["Si", 0.1659, 0.6657, 0.5535], ["Si", 0.3318, 0.9995, 0.5534], ["Si", 0.166, 0.1674, 0.5539], ["Si", 0.3326, 0.4999, 0.5536], ["Si", 0.5006, 0.8341, 0.5538], ["Si", 0.5003, 0.3335, 0.5535], ["Si", 0.6671, 0.6672, 0.554], ["Si", 0.8332, 0.9995, 0.5532], ["Si", 0.6655, 0.1665, 0.5534], ["Si", 0.8322, 0.4989, 0.5537], ["Si", 0.0004, 0.8341, 0.5534], ["Si", 0.9999, 0.3335, 0.5532], ["C", 0.1667, 0.5, 0.5395], ["C", 0.3333, 0.8333, 0.5395], ["C", 0.1667, 1.0, 0.5395], ["C", 0.3333, 0.3333, 0.5395], ["C", 0.5, 0.6667, 0.5395], ["C", 0.5, 0.1667, 0.5395], ["C", 0.6667, 0.5, 0.5395], ["C", 0.8333, 0.8333, 0.5395], ["C", 0.6667, 1.0, 0.5395], ["C", 0.8333, 0.3333, 0.5395], ["C", 0.0, 0.6667, 0.5395], ["C", 0.0, 0.1667, 0.5395], ["Si", 0.1667, 0.5, 0.4974], ["Si", 0.3333, 0.8333, 0.4974], ["Si", 0.1667, 1.0, 0.4974], ["Si", 0.3333, 0.3333, 0.4974], ["Si", 0.5, 0.6667, 0.4974], ["Si", 0.5, 0.1667, 0.4974], ["Si", 0.6667, 0.5, 0.4974], ["Si", 0.8333, 0.8333, 0.4974], ["Si", 0.6667, 1.0, 0.4974], ["Si", 0.8333, 0.3333, 0.4974], ["Si", 0.0, 0.6667, 0.4974], ["Si", 0.0, 0.1667, 0.4974], ["C", 0.1667, 0.6667, 0.4833], ["C", 0.3333, 0.0, 0.4833], ["C", 0.1667, 0.1667, 0.4833], ["C", 0.3333, 0.5, 0.4833], ["C", 0.5, 0.8333, 0.4833], ["C", 0.5, 0.3333, 0.4833], ["C", 0.6667, 0.6667, 0.4833], ["C", 0.8333, 0.0, 0.4833], ["C", 0.6667, 0.1667, 0.4833], ["C", 0.8333, 0.5, 0.4833], ["C", 0.0, 0.8333, 0.4833], ["C", 0.0, 0.3333, 0.4833], ["Si", 0.1667, 0.6667, 0.4414], ["Si", 0.3333, 0.0, 0.4414], ["Si", 0.1667, 0.1667, 0.4414], ["Si", 0.3333, 0.5, 0.4414], ["Si", 0.5, 0.8333, 0.4414], ["Si", 0.5, 0.3333, 0.4414], ["Si", 0.6667, 0.6667, 0.4414], ["Si", 0.8333, 0.0, 0.4414], ["Si", 0.6667, 0.1667, 0.4414], ["Si", 0.8333, 0.5, 0.4414], ["Si", 0.0, 0.8333, 0.4414], ["Si", 0.0, 0.3333, 0.4414], ["C", 1.0, 0.5, 0.4275], ["C", 0.1667, 0.8333, 0.4275], ["C", 0.0, 0.0, 0.4275], ["C", 0.1667, 0.3333, 0.4275], ["C", 0.3333, 0.6667, 0.4275], ["C", 0.3333, 0.1667, 0.4275], ["C", 0.5, 0.5, 0.4275], ["C", 0.6667, 0.8333, 0.4275], ["C", 0.5, 1.0, 0.4275], ["C", 0.6667, 0.3333, 0.4275], ["C", 0.8333, 0.6667, 0.4275], ["C", 0.8333, 0.1667, 0.4275], ["Si", 1.0, 0.5, 0.3854], ["Si", 0.1667, 0.8333, 0.3854], ["Si", 0.0, 0.0, 0.3854], ["Si", 0.1667, 0.3333, 0.3854], ["Si", 0.3333, 0.6667, 0.3854], ["Si", 0.3333, 0.1667, 0.3854], ["Si", 0.5, 0.5, 0.3854], ["Si", 0.6667, 0.8333, 0.3854], ["Si", 0.5, 1.0, 0.3854], ["Si", 0.6667, 0.3333, 0.3854], ["Si", 0.8333, 0.6667, 0.3854], ["Si", 0.8333, 0.1667, 0.3854], ["C", 0.1667, 0.6667, 0.3714], ["C", 0.3333, 0.0, 0.3714], ["C", 0.1667, 0.1667, 0.3714], ["C", 0.3333, 0.5, 0.3714], ["C", 0.5, 0.8333, 0.3714], ["C", 0.5, 0.3333, 0.3714], ["C", 0.6667, 0.6667, 0.3714], ["C", 0.8333, 0.0, 0.3714], ["C", 0.6667, 0.1667, 0.3714], ["C", 0.8333, 0.5, 0.3714], ["C", 0.0, 0.8333, 0.3714], ["C", 0.0, 0.3333, 0.3714], ["H", 0.1667, 0.6667, 0.3476], ["H", 0.3333, 0.0, 0.3476], ["H", 0.1667, 0.1667, 0.3476], ["H", 0.3333, 0.5, 0.3476], ["H", 0.5, 0.8333, 0.3476], ["H", 0.5, 0.3333, 0.3476], ["H", 0.6667, 0.6667, 0.3476], ["H", 0.8333, 0.0, 0.3476], ["H", 0.6667, 0.1667, 0.3476], ["H", 0.8333, 0.5, 0.3476], ["H", 0.0, 0.8333, 0.3476], ["H", 0.0, 0.3333, 0.3476], ["Si", 0.0034, 0.5044, 0.9995], ["Si", 0.1732, 0.8357, 0.9983], ["Si", 0.0035, 0.002, 0.9991], ["Si", 0.1682, 0.3311, 0.0019], ["Si", 0.3306, 0.6603, 0.0001], ["Si", 0.3334, 0.1686, 0.0007], ["Si", 0.5023, 0.5002, 0.9998], ["Si", 0.6701, 0.8282, 0.9982], ["Si", 0.5002, 0.0008, 0.9995], ["Si", 0.6729, 0.3306, 0.0006], ["Si", 0.8324, 0.6641, 0.0002], ["Si", 0.8325, 0.1638, 0.0002], ["C", 0.1691, 0.6685, 0.0136], ["C", 0.3349, 0.0009, 0.0137], ["C", 0.1674, 0.165, 0.0151], ["C", 0.336, 0.4993, 0.0148], ["C", 0.5005, 0.8315, 0.0115], ["C", 0.5045, 0.3337, 0.013], ["C", 0.6678, 0.6644, 0.0143], ["C", 0.8346, 0.9986, 0.0136], ["C", 0.6668, 0.1633, 0.0145], ["C", 0.8357, 0.5, 0.0143], ["C", 0.0027, 0.8324, 0.0119], ["C", 0.9995, 0.334, 0.013], ["Si", 0.1669, 0.6672, 0.0558], ["Si", 0.3333, 0.9997, 0.0558], ["Si", 0.1664, 0.1658, 0.0563], ["Si", 0.3343, 0.5002, 0.0562], ["Si", 0.5002, 0.833, 0.055], ["Si", 0.501, 0.3337, 0.0556], ["Si", 0.6667, 0.6662, 0.0559], ["Si", 0.8334, 0.9996, 0.0555], ["Si", 0.6663, 0.1657, 0.0562], ["Si", 0.8336, 0.5, 0.0561], ["Si", 0.0007, 0.8332, 0.0551], ["Si", 0.9994, 0.3334, 0.0556], ["C", 0.1667, 0.5, 0.0699], ["C", 0.3333, 0.8333, 0.0699], ["C", 0.1667, 1.0, 0.0699], ["C", 0.3333, 0.3333, 0.0699], ["C", 0.5, 0.6667, 0.0699], ["C", 0.5, 0.1667, 0.0699], ["C", 0.6667, 0.5, 0.0699], ["C", 0.8333, 0.8333, 0.0699], ["C", 0.6667, 1.0, 0.0699], ["C", 0.8333, 0.3333, 0.0699], ["C", 0.0, 0.6667, 0.0699], ["C", 0.0, 0.1667, 0.0699], ["Si", 0.1667, 0.5, 0.112], ["Si", 0.3333, 0.8333, 0.112], ["Si", 0.1667, 1.0, 0.112], ["Si", 0.3333, 0.3333, 0.112], ["Si", 0.5, 0.6667, 0.112], ["Si", 0.5, 0.1667, 0.112], ["Si", 0.6667, 0.5, 0.112], ["Si", 0.8333, 0.8333, 0.112], ["Si", 0.6667, 1.0, 0.112], ["Si", 0.8333, 0.3333, 0.112], ["Si", 0.0, 0.6667, 0.112], ["Si", 0.0, 0.1667, 0.112], ["C", 0.1667, 0.6667, 0.126], ["C", 0.3333, 0.0, 0.126], ["C", 0.1667, 0.1667, 0.126], ["C", 0.3333, 0.5, 0.126], ["C", 0.5, 0.8333, 0.126], ["C", 0.5, 0.3333, 0.126], ["C", 0.6667, 0.6667, 0.126], ["C", 0.8333, 0.0, 0.126], ["C", 0.6667, 0.1667, 0.126], ["C", 0.8333, 0.5, 0.126], ["C", 0.0, 0.8333, 0.126], ["C", 0.0, 0.3333, 0.126], ["Si", 0.1667, 0.6667, 0.168], ["Si", 0.3333, 0.0, 0.168], ["Si", 0.1667, 0.1667, 0.168], ["Si", 0.3333, 0.5, 0.168], ["Si", 0.5, 0.8333, 0.168], ["Si", 0.5, 0.3333, 0.168], ["Si", 0.6667, 0.6667, 0.168], ["Si", 0.8333, 0.0, 0.168], ["Si", 0.6667, 0.1667, 0.168], ["Si", 0.8333, 0.5, 0.168], ["Si", 0.0, 0.8333, 0.168], ["Si", 0.0, 0.3333, 0.168], ["C", 1.0, 0.5, 0.1818], ["C", 0.1667, 0.8333, 0.1818], ["C", 0.0, 0.0, 0.1818], ["C", 0.1667, 0.3333, 0.1818], ["C", 0.3333, 0.6667, 0.1818], ["C", 0.3333, 0.1667, 0.1818], ["C", 0.5, 0.5, 0.1818], ["C", 0.6667, 0.8333, 0.1818], ["C", 0.5, 1.0, 0.1818], ["C", 0.6667, 0.3333, 0.1818], ["C", 0.8333, 0.6667, 0.1818], ["C", 0.8333, 0.1667, 0.1818], ["Si", 1.0, 0.5, 0.2239], ["Si", 0.1667, 0.8333, 0.2239], ["Si", 0.0, 0.0, 0.2239], ["Si", 0.1667, 0.3333, 0.2239], ["Si", 0.3333, 0.6667, 0.2239], ["Si", 0.3333, 0.1667, 0.2239], ["Si", 0.5, 0.5, 0.2239], ["Si", 0.6667, 0.8333, 0.2239], ["Si", 0.5, 1.0, 0.2239], ["Si", 0.6667, 0.3333, 0.2239], ["Si", 0.8333, 0.6667, 0.2239], ["Si", 0.8333, 0.1667, 0.2239], ["C", 0.1667, 0.6667, 0.238], ["C", 0.3333, 0.0, 0.238], ["C", 0.1667, 0.1667, 0.238], ["C", 0.3333, 0.5, 0.238], ["C", 0.5, 0.8333, 0.238], ["C", 0.5, 0.3333, 0.238], ["C", 0.6667, 0.6667, 0.238], ["C", 0.8333, 0.0, 0.238], ["C", 0.6667, 0.1667, 0.238], ["C", 0.8333, 0.5, 0.238], ["C", 0.0, 0.8333, 0.238], ["C", 0.0, 0.3333, 0.238], ["H", 0.1667, 0.6667, 0.2618], ["H", 0.3333, 0.0, 0.2618], ["H", 0.1667, 0.1667, 0.2618], ["H", 0.3333, 0.5, 0.2618], ["H", 0.5, 0.8333, 0.2618], ["H", 0.5, 0.3333, 0.2618], ["H", 0.6667, 0.6667, 0.2618], ["H", 0.8333, 0.0, 0.2618], ["H", 0.6667, 0.1667, 0.2618], ["H", 0.8333, 0.5, 0.2618], ["H", 0.0, 0.8333, 0.2618], ["H", 0.0, 0.3333, 0.2618], ["O", 0.8378, 0.1687, 0.6433], ["O", 0.5629, 0.6359, 0.7011], ["O", 0.1533, 0.7461, 0.7982], ["Al", 0.0383, 0.7721, 0.8253], ["N", 0.6276, 0.7108, 0.7933], ["O", 0.2015, 0.8464, 0.9611], ["O", 0.4274, 0.5523, 0.7548], ["O", 0.9172, 0.3562, 0.8693], ["Al", 0.878, 0.2201, 0.8395], ["O", 0.3147, 0.0129, 0.7527], ["Hf", 0.6823, 0.6554, 0.9297], ["O", 0.8179, 0.638, 0.9631], ["Al", 0.4315, 0.2678, 0.794], ["O", 0.2727, 0.2778, 0.8062], ["Al", 0.4613, 0.1584, 0.6659], ["O", 0.003, 0.5286, 0.9627], ["Al", 0.6865, 0.919, 0.8808], ["O", 0.0187, 0.6715, 0.8565], ["O", 0.4894, 0.4972, 0.9047], ["Hf", 0.6015, 0.8443, 0.7239], ["O", 0.6865, 0.854, 0.6469], ["N", 0.5956, 0.4397, 0.8007], ["O", 0.0526, 0.5605, 0.9055], ["O", 0.3385, 0.0191, 0.6934], ["O", 0.1555, 0.8044, 0.6464], ["O", 0.3054, 0.6326, 0.9636], ["Al", 0.4534, 0.6841, 0.783], ["O", 0.306, 0.5814, 0.8052], ["O", 0.7218, 0.466, 0.8533], ["O", 0.2362, 0.5061, 0.8614], ["O", 0.4382, 0.4732, 0.8472], ["O", 0.4073, 0.9283, 0.8349], ["Hf", 0.3254, 0.8462, 0.6756], ["Al", 0.2591, 0.4259, 0.828], ["Al", 0.57, 0.5173, 0.7663], ["O", 0.6037, 0.987, 0.6969], ["O", 0.8169, 0.5626, 0.6938], ["O", 0.477, 0.1329, 0.7999], ["Al", 0.6648, 0.1413, 0.9408], ["O", 0.3541, 0.6449, 0.9101], ["Hf", 0.3915, 0.5563, 0.6737], ["O", 0.4246, 0.3121, 0.7536], ["O", 0.4731, 0.0071, 0.646], ["O", 0.6968, 0.0333, 0.9139], ["Al", 0.8473, 0.9636, 0.6685], ["Al", 0.7389, 0.4067, 0.8149], ["O", 0.7722, 0.0434, 0.7406], ["Al", 0.747, 0.6719, 0.7085], ["Hf", 0.2464, 0.3532, 0.7431], ["Hf", 0.0871, 0.5279, 0.7931], ["O", 0.9908, 0.9972, 0.6455], ["N", 0.9653, 0.9361, 0.7711], ["Al", 0.9838, 0.6424, 0.6666], ["Al", 0.3603, 0.1449, 0.7248], ["O", 0.8325, 0.3117, 0.6942], ["N", 0.1579, 0.9743, 0.8299], ["Al", 0.8354, 0.493, 0.9461], ["Hf", 0.8353, 0.982, 0.9382], ["Al", 0.9741, 0.304, 0.6653], ["Hf", 0.5567, 0.3418, 0.8886], ["O", 0.5035, 0.022, 0.9622], ["Hf", 0.2143, 0.7017, 0.9297], ["Hf", 0.0698, 0.0839, 0.806], ["Al", 0.8925, 0.524, 0.8776], ["Al", 0.4163, 0.587, 0.8765], ["N", 0.8176, 0.8671, 0.7057], ["O", 0.6431, 0.3128, 0.648], ["O", 0.1449, 0.517, 0.7515], ["O", 0.5749, 0.7427, 0.8625], ["O", 0.2815, 0.8818, 0.9036], ["O", 0.2011, 0.1676, 0.7204], ["O", 0.15, 0.3488, 0.9104], ["O", 0.5032, 0.1822, 0.8576], ["O", 0.3358, 0.1746, 0.6449], ["Al", 0.8128, 0.7642, 0.7799], ["O", 0.0046, 0.0092, 0.9631], ["O", 0.3782, 0.7291, 0.7057], ["O", 0.0603, 0.3595, 0.8187], ["O", 0.1772, 0.3313, 0.9666], ["O", 0.9439, 0.0956, 0.8343], ["O", 0.8637, 0.673, 0.6448], ["O", 0.6991, 0.0508, 0.8547], ["O", 0.736, 0.6349, 0.7478], ["O", 0.5009, 0.506, 0.9628], ["O", 0.323, 0.1521, 0.8969], ["O", 0.5597, 0.1943, 0.9181], ["Hf", 0.3004, 0.9979, 0.8627], ["O", 0.9825, 0.4841, 0.6475], ["Al", 0.7132, 0.3773, 0.6854], ["Hf", 0.3129, 0.4618, 0.9371], ["N", 0.7595, 0.4995, 0.91], ["O", 0.2232, 0.446, 0.7035], ["O", 0.535, 0.2666, 0.7001], ["O", 0.3465, 0.683, 0.6467], ["O", 0.4625, 0.8372, 0.7655], ["Al", 0.58, 0.0983, 0.8348], ["Al", 0.1969, 0.5929, 0.7171], ["Al", 0.7742, 0.1368, 0.7077], ["O", 0.8123, 0.149, 0.9633], ["O", 0.7426, 0.2436, 0.8196], ["O", 0.8955, 0.4983, 0.7943], ["O", 0.122, 0.6728, 0.6944], ["N", 0.6851, 0.8129, 0.9608], ["N", 0.7824, 0.8367, 0.9043], ["Al", 0.0899, 0.4327, 0.8862], ["O", 0.858, 0.7226, 0.8155], ["O", 0.1515, 0.3583, 0.6472], ["Hf", 0.3515, 0.0582, 0.9331], ["O", 0.932, 0.1443, 0.691], ["Hf", 0.3471, 0.9244, 0.787], ["Hf", 0.9732, 0.0417, 0.7343], ["Hf", 0.6422, 0.6194, 0.8318], ["O", 0.4847, 0.4936, 0.6455], ["O", 0.3313, 0.1713, 0.9645], ["O", 0.7062, 0.3273, 0.9642], ["O", 0.0668, 0.2225, 0.7629]]}, "definitions": "The barrier for holes is the channel's valence edge less the insulator's, and that for electrons is the insulator's conduction edge less the channel's. By our own rule, the glass's valence edge passes over one filled level for every 20 anions, which in oxides usually puts it 0.2 to 0.7 eV under the highest, and with nitrogen can put it further. Its conduction edge passes over up to as many empty levels that are spread over fewer than ten atoms.", "run_times": ["r²SCAN and HSE06 on the channel's crystal (8 atoms): 8 s on 16 vCPUs (Intel Xeon).", "melt, quench and vibrations of the glass with PET-MAD, 6 runs (118 atoms): 2,426 to 2,753 s each on 4 vCPUs (AMD EPYC).", "r²SCAN relaxation of the glass in the DFT code, 6 runs (118 atoms): 127 to 663 s each on 16 vCPUs (AMD EPYC, Intel Xeon).", "levels of the glass in the DFT code, once with HSE06 and twice with dielectric-dependent PBE0, 6 runs (118 atoms): 351 to 636 s each on 16 vCPUs (AMD EPYC, Intel Xeon).", "melt and quench of the insulator on the channel with PET-MAD, 10 runs (284 atoms): 878 to 2,027 s each on 16 vCPUs (AMD EPYC, Intel Xeon).", "r²SCAN relaxation of the stack in the DFT code, 10 runs (380 atoms): 196 to 618 s each on 16 vCPUs (AMD EPYC, Intel Xeon)."]}